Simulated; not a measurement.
{"formula": "Sc5MnPt6", "space_group": "Immm", "property": "altermagnetism and spin splitting", "method": {"name": "r²SCAN", "program": "dft", "known_error": "Its classing of a given order agreed with a second analysis for all 137 antiferromagnets in our tests, so it is as sure as the calculated order and structure."}, "notes": ["In the calculated order, spins are opposed in all of the Mn–Mn pairs at 4.60 Å and in none at 6.54 Å. The real crystal's pattern can be another.", "The values leave out spin–orbit coupling.", "The remaining notes are on the crystal's structure and ground state.", "r²SCAN can give a metal moments that are too large, or that the real one lacks, and can choose the wrong order."], "structure": {"cell": {"a": 4.602, "b": 6.539, "c": 13.788}, "sites": [["Sc", "2a", 0, 0, 0], ["Sc", "4i", 0, 0, 0.3395], ["Sc", "4j", 0.5, 0, 0.1679], ["Mn", "2d", 0.5, 0, 0.5], ["Pt", "4h", 0, 0.2571, 0.5], ["Pt", "8l", 0, 0.2486, 0.1684]], "relaxed_in": "r²SCAN", "starting_structure": "a calculated one from the Alexandria database"}, "values": {"is_altermagnet": false, "largest_spin_moment_within_a_sphere_μB": 4.3}, "ground_state": {"method": "r²SCAN", "program": "dft", "energy_above_hull_meV_per_atom": 28, "magnetic_order": "antiferromagnetic"}, "notes_on_the_results": {"notes": ["It isn't an altermagnet, since a translation takes one spin's atoms to the other's, which makes the two spins' bands the same at every k-point. None of the orders that were searched is one."]}}